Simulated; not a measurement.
{"formula": "MgPt2AuO6", "space_group": "Cmmm", "property": "relaxed structure and formation energy", "method": {"name": "r²SCAN", "program": "our DFT code", "known_error": "On oxides and halides in our tests, it missed measured formation enthalpies by 0.07 eV per atom and volumes by 1% on average. Its competing phases and elements may have used one too. Put on one zero, their energies agreed within 0.13 meV per atom in nine of ten, but about one magnetic run in fifty ended in another state."}, "notes": ["A learned potential took the relaxation's first steps, and DFT finished it. No distortion of lower symmetry was looked for, except any that an order of spins or orbitals brings, so the crystal may be unstable against one.", "The values with spin–orbit coupling rest on a further run, with no atom moved. All the others leave it out. In our tests on six compounds, our DFT code and VASP differed by 0.01 eV per atom on average in the coupling's effect on the formation energy.", "The hull is built from a list of measured and predicted phases of these elements, in the same method. Most of those were relaxed by a learned potential and then loosely by DFT, which in a few left the potential's cell as it was.", "In our tests the cohesive energies of 22 transition metals missed by 0.4 eV per atom on average, and a compound carries its elements' errors in proportion.", "The states at the Fermi level are averaged over about 0.1 eV.", "A label such as O1 counts that element's sites, in the structure's order.", "The formation energy is relative to hcp Mg, fcc Pt, fcc Au and O₂ molecules.", "Our list of phases has no other structure of this formula, so none was compared."], "values": {"formation_energy_eV_per_atom": -0.953, "energy_above_hull_meV_per_atom": 63, "cohesive_energy_eV_per_atom": 4.31, "band_gap_eV": 0.0, "states_at_fermi_level_per_eV_per_atom": 0.23, "unenhanced_sommerfeld_coefficient_mJ_per_K2_per_mol_of_atoms": 0.54, "density_g_per_cm3": 10.1, "volume_Å3_per_atom": 11.63, "magnetic_order": "none", "formation_energy_with_spin_orbit_eV_per_atom": -0.973, "band_gap_with_spin_orbit_eV": 0.0, "states_at_fermi_level_with_spin_orbit_per_eV_per_atom": 0.26, "dimensions_of_bonding": 3, "is_polar": false, "nearest_neighbours_Å": {"Au–O": 1.99, "Pt–O": 2.04, "Mg–O": 2.21}, "neighbours": {"Mg": "8 O (4 at 2.21 and 4 at 2.40 Å) [MgO₈ cube]", "Pt": "6 O (2 at 2.04 and 4 at 2.06 Å)", "Au": "4 O at 1.99 Å [AuO₄ square, angles 82 to 98°]", "O1": "2 Pt at 2.04 Å and 2 Mg at 2.21 Å", "O2": "1 Au at 1.99 Å, 2 Pt at 2.06 Å and 1 Mg at 2.40 Å"}, "shortest_distances_of_other_pairs_Å": {"Mg–Mg": 3.32, "Pt–Pt": 3.32, "Au–Au": 3.32, "Mg–Pt": 3.47, "Pt–Au": 3.47, "Mg–Au": 3.52}, "lowest_mixture_of_other_formulas": [{"formula": "PtO2", "space_group": "Pnnm", "share_of_atoms": 0.45, "formation_energy_eV_per_atom": -0.625, "structure_is_from": "the Materials Project"}, {"formula": "MgPtAu2O4", "space_group": "P2/m", "share_of_atoms": 0.2, "formation_energy_eV_per_atom": -1.066, "structure_is_from": "our own calculations"}, {"formula": "Mg2PtO4", "space_group": "C2", "share_of_atoms": 0.175, "formation_energy_eV_per_atom": -2.009, "structure_is_by_analogy": true}, {"formula": "MgAu2O4", "space_group": "P2_1/c", "share_of_atoms": 0.175, "formation_energy_eV_per_atom": -0.974, "structure_is_from": "our own calculations"}], "energy_above_that_mixture_meV_per_atom": 63}, "structure": {"cell": {"a": 7.044, "b": 9.957, "c": 3.315}, "sites": [["Mg", "2a", 0, 0, 0], ["Pt", "4f", 0.25, 0.25, 0.5], ["Au", "2b", 0.5, 0, 0], ["O", "4j", 0, 0.1463, 0.5], ["O", "8p", 0.213, 0.3693, 0]], "relaxed_in": "r²SCAN", "before_relaxation": {"source": "a calculated one, made by putting other elements into a structure from the Materials Project or the Crystallography Open Database and relaxing it with the learned potential PET-OMat", "space_group": "Cmmm", "cell": {"a": 7.236, "b": 10.106, "c": 3.255}, "sites": [["Mg", "2a", 0, 0, 0], ["Pt", "4f", 0.25, 0.25, 0.5], ["Au", "2b", 0.5, 0, 0], ["O", "4j", 0, 0.1473, 0.5], ["O", "8p", 0.2151, 0.3705, 0]]}}, "notes_on_the_results": {"notes": ["Through its 8 O, Mg shares edges with 2 Mg, 8 Pt and 2 Au. Through its 6 O, Pt shares edges with 4 Mg and 2 Pt, and corners with 2 Pt (Pt–O–Pt 119°) and 4 Au. Through its 4 O, Au shares edges with 2 Mg, and corners with 8 Pt.", "No lower state came from starting with parallel or opposed spins."]}, "run_times": {"relaxation_and_ground_state": ["The learned potential PET-MAD, first guess at the structure, which DFT may not use (10 atoms): 10 s on 4 vCPUs (AMD EPYC).", "Our DFT code, r²SCAN single point, 15 runs: from 7 s (10 atoms, 144 k-points, light settings) to 28 s (20 atoms, 72 k-points, spin-polarised, light settings) on 4 vCPUs (AMD EPYC), summing to 4.4 min.", "Our DFT code, r²SCAN single point (20 atoms, 72 k-points, spin-polarised, light settings): 8 s on 16 vCPUs (AMD EPYC).", "Our DFT code, r²SCAN relaxation (10 atoms, 336 k-points, 7 steps): 13 s on 16 vCPUs (AMD EPYC).", "Our DFT code, r²SCAN single point with band energies (10 atoms, 384 k-points, bands at 312 k-points): 10 s on 16 vCPUs (AMD EPYC).", "Our DFT code, r²SCAN single point with density of states (10 atoms, 150 k-points, 1,200-point k-mesh for the density of states): 9 s on 16 vCPUs (AMD EPYC).", "Our DFT code, r²SCAN+SOC single point with density of states (10 atoms, 150 k-points, 1,200-point k-mesh for the density of states): 18 s on 16 vCPUs (AMD EPYC).", "Together these used 34 vCPU-minutes."]}}